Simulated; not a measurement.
{"material": "amorphous Fe₃₇Ni₃₆B₁₂Si₁₀Cr₅", "nominal_atomic_percent": {"B": 12.0, "Cr": 5.0, "Fe": 37.0, "Ni": 36.0, "Si": 10.0}, "how_its_cells_were_made": "The learned potential PET-OMat-S 1.0 cooled 6 melts of about 100 atoms (starting temperature 2600 to 3000 K) at 72 to 82 K/ps, with its pressure corrected to DFT's, to 45% of their starting temperature, and then to 300 K in a few ps. VASP, in r²SCAN at one k-point, with collinear spin from a ferromagnetic start, then relaxed each glass's atoms and volume at 0 K. So fast a quench leaves more disorder than a real glass has, and the composition may really crystallise or unmix.", "cell": "Number 3 of 5. One cell's values scatter about the glass's.", "atoms_in_the_cell": {"B": 12, "Cr": 5, "Fe": 37, "Ni": 36, "Si": 10}, "structure": {"method": "A learned potential's quench, relaxed in r²SCAN by VASP.", "cubic_cell_side_angstrom": 10.248, "positions_angstrom": {"B": [[4.8, 3.23, 6.7], [1.94, 7.23, 2.12], [5.71, 0.55, 2.13], [5.19, 8.03, 0.03], [9.46, 8.64, 4.48], [3.29, 5.9, 1.77], [6.78, 0.76, 3.58], [3.55, 6.21, 4.82], [3.74, 3.08, 10.13], [8.89, 8.4, 9.18], [0.06, 0.95, 9.23], [7.18, 1.14, 6.7]], "Cr": [[5.5, 4.24, 1.03], [3.68, 7.68, 3.22], [4.1, 0.27, 3.77], [7.56, 5.47, 5.65], [2.8, 6.07, 6.96]], "Fe": [[5.77, 2.55, 2.74], [3.19, 4.25, 5.54], [8.32, 0.46, 5.15], [8.52, 7.24, 7.34], [9.7, 2.04, 0.68], [2.88, 3.79, 1.79], [7.58, 2.86, 4.23], [9.53, 6.61, 4.77], [5.11, 5.3, 7.04], [3.31, 7.45, 0.57], [9.29, 4.91, 7.47], [7.62, 9.46, 7.63], [6.13, 7.52, 7.0], [9.58, 1.89, 3.34], [5.74, 1.57, 0.21], [5.7, 1.8, 5.25], [4.14, 7.65, 8.32], [1.62, 7.45, 4.99], [1.76, 5.55, 3.46], [1.41, 3.03, 4.36], [3.7, 1.58, 1.53], [0.91, 8.25, 0.56], [9.26, 0.89, 7.37], [5.36, 1.43, 7.6], [5.91, 9.02, 3.43], [5.9, 9.78, 5.83], [3.99, 8.08, 5.78], [7.09, 7.69, 9.49], [2.34, 9.87, 5.18], [6.7, 9.19, 1.13], [9.46, 5.89, 2.18], [7.11, 3.33, 7.05], [3.24, 1.77, 6.02], [9.71, 4.43, 0.06], [3.86, 9.97, 7.28], [5.43, 3.53, 8.85], [1.69, 0.99, 7.92]], "Ni": [[7.63, 3.45, 9.84], [3.33, 5.0, 9.86], [9.72, 6.63, 9.46], [9.85, 2.82, 8.53], [0.54, 6.9, 7.22], [0.77, 5.03, 5.72], [5.61, 4.14, 5.01], [1.36, 5.72, 0.87], [4.31, 5.1, 3.29], [6.86, 5.09, 3.14], [0.3, 9.23, 8.67], [2.75, 9.27, 9.36], [1.46, 0.52, 0.32], [7.65, 8.17, 5.16], [0.64, 1.21, 5.71], [0.37, 10.07, 3.89], [5.65, 6.72, 4.61], [8.3, 9.48, 3.07], [9.33, 3.07, 5.87], [3.62, 1.26, 9.31], [1.17, 4.8, 8.55], [2.17, 9.47, 2.34], [8.78, 8.01, 1.05], [8.6, 10.2, 9.93], [5.49, 6.86, 1.71], [10.03, 9.05, 6.25], [8.28, 3.64, 1.96], [5.39, 6.06, 9.51], [4.36, 9.55, 1.18], [7.67, 1.22, 1.73], [5.55, 9.67, 9.1], [0.54, 3.7, 2.06], [0.25, 7.9, 2.88], [7.58, 5.75, 0.69], [1.68, 2.91, 10.06], [3.2, 3.37, 8.0]], "Si": [[3.76, 2.81, 3.8], [9.57, 4.32, 3.94], [1.84, 6.9, 9.12], [1.52, 1.54, 2.41], [7.26, 5.39, 8.53], [7.51, 7.26, 2.94], [9.93, 10.07, 1.67], [1.95, 8.67, 7.19], [7.4, 1.5, 8.79], [1.24, 3.15, 6.88]]}}, "density": {"method": "The volume that VASP's r²SCAN gave after the learned potential's quench.", "known_error": "Against 31 measured amorphous metals it was 3% high on average, and its root-mean-square error in a change was 9%.", "g_per_cm3": 7.48}}